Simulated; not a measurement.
{"series": "Molecular crystals with Ge bonded to O, and no metal", "what_changes": "the molecule", "about": "These values are gathered from the members' own records, and the series may have further members that aren't given here. A pair of members is compared in the methods that have both. The methods disagree on it if two put it in opposite orders, each by more than any stated margin, and it's otherwise too close to tell if one is within that margin. Signs are counted likewise. A percentage is null where the mean size is within the margin. Agreement between methods doesn't show that they're right.", "quantities": [{"quantity": "the static energy of sublimation, in kJ/mol", "methods_and_checks": ["Plane-wave PAW DFT in VASP 6.6.1, at 520 eV, without spin–orbit coupling. rev-vdW-DF2 relaxed the crystal, with its cell and in its starting symmetry unless a mode at Γ proved clearly unstable, and the free molecule. r²SCAN-D4, r²SCAN+rVV10 and, in all but the dearest crystals, PBE0-D4 are single points on those structures. The compound is taken to stay this crystal and to evaporate whole: melting, other crystal forms, the loss of a ligand and decomposition weren't calculated, so a value doesn't show that it can be sublimed. In a check against measurements, rev-vdW-DF2 met our marks for enthalpies and temperatures, but missed our mark for changes between like compounds. They're mostly halides, carbonyls, cyclopentadienyls and β-diketonates, with no amide or alkoxide. Some vibrations, single points and gases' shapes were redone after its first scores. On 69 measured crystals the enthalpy's mean error was 13% in rev-vdW-DF2, 13% in r²SCAN-D4, 19% in r²SCAN+rVV10 and 11% in PBE0-D4, with biases of +8%, +3%, +17% and +3%. Part of that is the measurements', as two of one compound differ by 13% on average, in the 39 that have several. In rev-vdW-DF2 the change between 92 like pairs was off by 14 kJ/mol (81% of its mean size), with the right sign in 40 of the 53 changes of 10 kJ/mol or more. On 29, the kelvins at which a measured pressure is reached were off by 8%, 12%, 8% and 12%, in that order of methods, and the pressures by a mean 1.0, 1.6, 1.0 and 1.7 powers of ten. For the 16 metal-organics, hypothetical packings included, log10 of the calculated pressure over the measured one averaged +1.2, +1.9, +0.1 and +2.4, and 9 M(acac)3's entropies of sublimation were 12 to 20% too high, which r²SCAN+rVV10's high enthalpies offset. Hypothetical packings were off by 24% in 25 enthalpies and 15% in 6 temperatures, in rev-vdW-DF2. The worst temperature, ZrBr4's, was off by -44%."], "members": [{"member": "C8H20GeN2O2 (CN(C)CC[O][Ge][O]CCN(C)C) in P2_12_12_1, COD 4061839", "rev-vdW-DF2": 96.2, "r²SCAN-D4": 90.6, "r²SCAN+rVV10": 102.1, "PBE0-D4": 85.3}, {"member": "C8H12GeO8 (CC(=O)[O][Ge]([O]C(C)=O)([O]C(C)=O)[O]C(C)=O) in P-42_1c, hypothetical, packed as its analogue in COD 2201557", "rev-vdW-DF2": 119.4, "r²SCAN-D4": 111.5, "r²SCAN+rVV10": 121.8, "PBE0-D4": 121.2}, {"member": "C12H28GeO4 (CC(C)[O][Ge]([O]C(C)C)([O]C(C)C)[O]C(C)C) in I4_1/a, COD 7011556", "rev-vdW-DF2": 106.4, "r²SCAN-D4": 93.7, "r²SCAN+rVV10": 107.8, "PBE0-D4": 90.8}, {"member": "C8H24GeN4O4 (CN(C)[O][Ge]([O]N(C)C)([O]N(C)C)[O]N(C)C) in P-1, COD 7011555", "rev-vdW-DF2": 112.0, "r²SCAN-D4": 103.2, "r²SCAN+rVV10": 119.3, "PBE0-D4": 92.8}], "agreement": {"margin": 2.0, "all methods": {"on_each_member's_sign": {"agree": 4, "disagree": 0}, "on_each_pair's_order": {"agree": 5, "disagree": 0, "too_close_to_tell": 1}}, "r²SCAN-D4 against rev-vdW-DF2": {"on_each_member's_sign": {"agree": 4, "disagree": 0}, "on_each_pair's_order": {"agree": 6, "disagree": 0}, "mean_difference": -8.75, "mean_absolute_difference_as_percent_of_the_mean_size": 8.1, "mean_absolute_difference_in_changes_between_members_as_percent_of_their_mean_size": 29.5}, "r²SCAN+rVV10 against rev-vdW-DF2": {"on_each_member's_sign": {"agree": 4, "disagree": 0}, "on_each_pair's_order": {"agree": 6, "disagree": 0}, "mean_difference": 4.25, "mean_absolute_difference_as_percent_of_the_mean_size": 3.9, "mean_absolute_difference_in_changes_between_members_as_percent_of_their_mean_size": 28.2}, "PBE0-D4 against rev-vdW-DF2": {"on_each_member's_sign": {"agree": 4, "disagree": 0}, "on_each_pair's_order": {"agree": 5, "disagree": 0, "too_close_to_tell": 1}, "mean_difference": -11.0, "mean_absolute_difference_as_percent_of_the_mean_size": 10.9, "mean_absolute_difference_in_changes_between_members_as_percent_of_their_mean_size": 90.0}}}, {"quantity": "the temperature at which the crystal's vapour pressure is 133 Pa, in K", "methods_and_checks": ["Plane-wave PAW DFT in VASP 6.6.1, at 520 eV, without spin–orbit coupling. rev-vdW-DF2 relaxed the crystal, with its cell and in its starting symmetry unless a mode at Γ proved clearly unstable, and the free molecule. r²SCAN-D4, r²SCAN+rVV10 and, in all but the dearest crystals, PBE0-D4 are single points on those structures. The compound is taken to stay this crystal and to evaporate whole: melting, other crystal forms, the loss of a ligand and decomposition weren't calculated, so a value doesn't show that it can be sublimed. Every method shares rev-vdW-DF2's harmonic vibrations. The crystal has no thermal expansion or disorder, which overstates the entropy of sublimation and the pressure. The gas is ideal, with one conformer and any mirror image. Above its melting point the real pressure is the liquid's, which is lower. In a check against measurements, rev-vdW-DF2 met our marks for enthalpies and temperatures, but missed our mark for changes between like compounds. They're mostly halides, carbonyls, cyclopentadienyls and β-diketonates, with no amide or alkoxide. Some vibrations, single points and gases' shapes were redone after its first scores. On 69 measured crystals the enthalpy's mean error was 13% in rev-vdW-DF2, 13% in r²SCAN-D4, 19% in r²SCAN+rVV10 and 11% in PBE0-D4, with biases of +8%, +3%, +17% and +3%. Part of that is the measurements', as two of one compound differ by 13% on average, in the 39 that have several. In rev-vdW-DF2 the change between 92 like pairs was off by 14 kJ/mol (81% of its mean size), with the right sign in 40 of the 53 changes of 10 kJ/mol or more. On 29, the kelvins at which a measured pressure is reached were off by 8%, 12%, 8% and 12%, in that order of methods, and the pressures by a mean 1.0, 1.6, 1.0 and 1.7 powers of ten. For the 16 metal-organics, hypothetical packings included, log10 of the calculated pressure over the measured one averaged +1.2, +1.9, +0.1 and +2.4, and 9 M(acac)3's entropies of sublimation were 12 to 20% too high, which r²SCAN+rVV10's high enthalpies offset. Hypothetical packings were off by 24% in 25 enthalpies and 15% in 6 temperatures, in rev-vdW-DF2. The worst temperature, ZrBr4's, was off by -44%."], "members": [{"member": "C8H12GeO8 (CC(=O)[O][Ge]([O]C(C)=O)([O]C(C)=O)[O]C(C)=O) in P-42_1c, hypothetical, packed as its analogue in COD 2201557", "rev-vdW-DF2": 428.0, "r²SCAN-D4": 397.0, "r²SCAN+rVV10": 437.0, "PBE0-D4": 435.0}, {"member": "C12H28GeO4 (CC(C)[O][Ge]([O]C(C)C)([O]C(C)C)[O]C(C)C) in I4_1/a, COD 7011556", "rev-vdW-DF2": 325.0, "r²SCAN-D4": 285.0, "r²SCAN+rVV10": 330.0, "PBE0-D4": 276.0}], "agreement": {"margin": 5.0, "all methods": {"on_each_member's_sign": {"agree": 2, "disagree": 0}, "on_each_pair's_order": {"agree": 1, "disagree": 0}}, "r²SCAN-D4 against rev-vdW-DF2": {"on_each_member's_sign": {"agree": 2, "disagree": 0}, "on_each_pair's_order": {"agree": 1, "disagree": 0}, "mean_difference": -35.5, "mean_absolute_difference_as_percent_of_the_mean_size": 9.4, "mean_absolute_difference_in_changes_between_members_as_percent_of_their_mean_size": 8.7}, "r²SCAN+rVV10 against rev-vdW-DF2": {"on_each_member's_sign": {"agree": 2, "disagree": 0}, "on_each_pair's_order": {"agree": 1, "disagree": 0}, "mean_difference": 7.0, "mean_absolute_difference_as_percent_of_the_mean_size": 1.9, "mean_absolute_difference_in_changes_between_members_as_percent_of_their_mean_size": 3.9}, "PBE0-D4 against rev-vdW-DF2": {"on_each_member's_sign": {"agree": 2, "disagree": 0}, "on_each_pair's_order": {"agree": 1, "disagree": 0}, "mean_difference": -21.0, "mean_absolute_difference_as_percent_of_the_mean_size": 7.4, "mean_absolute_difference_in_changes_between_members_as_percent_of_their_mean_size": 54.4}}}]}